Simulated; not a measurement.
{"material": "amorphous Al₀.₉Ti₀.₁O₁.₅₅ on 4H-SiC", "family": "amorphous insulators on GaN and silicon carbide", "design": {"channel": "4H-SiC", "host": "Al", "guest": "Ti", "share": 0.1, "nitrogen": 0}, "what": "one periodic stack of amorphous Al₀.₉Ti₀.₁O₁.₅₅ and 4H-SiC(0001), with two interfaces", "formula": "Al40Ti4C120H24O80Si120", "method": "Quenched from the melt with the learned potential PET-MAD, and partly relaxed in r²SCAN with the channel's inner planes held. The barriers use this stack's line-up, HSE06 edges for the channel, and dielectric-dependent PBE0 edges for the vibrating glass. The channel is two mirrored halves, whose backs are capped with hydrogen and face each other across a gap.", "check_against_measurements": {"summary": "Barriers for holes were compared with 18 photoemission values from three groups, mostly of simple oxides on GaN. A change of insulator within one group's values was 0.63 eV off, against 1.03 eV for predicting no change, but among the metal oxides alone it was hardly better than predicting no change. Barriers for electrons failed the same check (1.6 eV off, no better than no change), and oxynitrides, the interface's own dipole and the other properties are unchecked.", "properties": {"barrier for holes": {"bar": "missed, with an error in a change of 0.63 eV, where 0.5 was allowed and predicting no change gives 1.03", "least_change_taken_as_resolved": "0.65 eV"}}, "failed": {"barrier for electrons": "an error in a change of 1.63 eV, against a bar of 0.50 and 1.60 for predicting no change"}}, "known_limit": "Against 12 measured cases on GaN and SiC, ten of this method's conduction edges were within about 0.8 eV, as often high as low. MgO's was about 3 eV too low, and that of an oxide of Al and Ti 1.5 eV too high. So a change in the barrier for electrons between insulators was no better than predicting none.", "caveats": ["By our own rule, a cell is partly crystallised if its cations' strongest Bragg peak is over half a perfect crystal's. Glassy ones have 0.15 to 0.4 of it, and some lie between.", "The hybrid's gaps of these glasses can miss those of real films by about 2 eV either way. Silica's is 9.9 eV against a measured 8.9 (Afanas'ev and Stesmans, 2000), and MgO's barriers on GaN are 2.3 eV for holes and 0.1 for electrons, against a measured 1.2 and 2.8 (Supardan and colleagues, 2019)."], "why_null": "On GaN, this method put the conduction edge about 3 eV too low for MgO, and 1.5 eV too high for an oxide of Al and Ti, so it gives no barrier for electrons for insulators like those.", "against_photoemission": "This very pair wasn't compared. In the check's Al₂O₃ on 4H-SiC, the insulator's conduction edge over the channel's valence edge is 0.82 eV below one group's measured value, and the barrier for holes is 0.71 eV above one group's measured value. This design may miss by another amount.", "quench_ps": 14.1, "partly_crystallised": false, "strongest_bragg_peak_of_the_cations": 0.404, "barriers_ev": {"electrons": null, "holes": 2.929}, "r2scan_gap_at_one_k_point_ev": 1.656, "largest_force_left_ev_angstrom": 0.11, "structure_from_learned_potential": {"lattice_angstrom": [[9.228, 5.328, 0.0], [-9.228, 5.328, 0.0], [0.0, 0.0, 45.073]], "sites_fractional": [["Si", 0.9932, 0.5048, 0.6068], ["Si", 0.1689, 0.8355, 0.6082], ["Si", 0.0005, 0.006, 0.609], ["Si", 0.1612, 0.3343, 0.6073], ["Si", 0.3268, 0.6642, 0.6086], ["Si", 0.3279, 0.1662, 0.609], ["Si", 0.4952, 0.5039, 0.609], ["Si", 0.666, 0.8355, 0.6077], ["Si", 0.4976, 0.0052, 0.6077], ["Si", 0.6658, 0.3337, 0.6075], ["Si", 0.8242, 0.6656, 0.6084], ["Si", 0.8245, 0.1621, 0.6091], ["C", 0.1642, 0.6677, 0.5937], ["C", 0.3306, 0.0021, 0.5936], ["C", 0.1653, 0.1699, 0.5938], ["C", 0.3289, 0.5005, 0.5942], ["C", 0.4955, 0.834, 0.5956], ["C", 0.497, 0.3351, 0.596], ["C", 0.6616, 0.6675, 0.5937], ["C", 0.8325, 0.0019, 0.594], ["C", 0.664, 0.1672, 0.5934], ["C", 0.8278, 0.5021, 0.5931], ["C", 0.9978, 0.8341, 0.5965], ["C", 0.9926, 0.3336, 0.5954], ["Si", 0.1665, 0.667, 0.5519], ["Si", 0.3328, 0.0004, 0.552], ["Si", 0.1667, 0.1671, 0.5522], ["Si", 0.3329, 0.5002, 0.5522], ["Si", 0.4989, 0.8332, 0.5527], ["Si", 0.4993, 0.3337, 0.5529], ["Si", 0.6658, 0.6666, 0.5521], ["Si", 0.8335, 0.0006, 0.5523], ["Si", 0.6664, 0.1667, 0.5519], ["Si", 0.8322, 0.5004, 0.5517], ["Si", 0.9996, 0.8335, 0.553], ["Si", 0.9982, 0.3329, 0.5525], ["C", 0.1667, 0.5, 0.5383], ["C", 0.3333, 0.8333, 0.5383], ["C", 0.1667, 1.0, 0.5383], ["C", 0.3333, 0.3333, 0.5383], ["C", 0.5, 0.6667, 0.5383], ["C", 0.5, 0.1667, 0.5383], ["C", 0.6667, 0.5, 0.5383], ["C", 0.8333, 0.8333, 0.5383], ["C", 0.6667, 1.0, 0.5383], ["C", 0.8333, 0.3333, 0.5383], ["C", 0.0, 0.6667, 0.5383], ["C", 0.0, 0.1667, 0.5383], ["Si", 0.1667, 0.5, 0.4963], ["Si", 0.3333, 0.8333, 0.4963], ["Si", 0.1667, 1.0, 0.4963], ["Si", 0.3333, 0.3333, 0.4963], ["Si", 0.5, 0.6667, 0.4963], ["Si", 0.5, 0.1667, 0.4963], ["Si", 0.6667, 0.5, 0.4963], ["Si", 0.8333, 0.8333, 0.4963], ["Si", 0.6667, 1.0, 0.4963], ["Si", 0.8333, 0.3333, 0.4963], ["Si", 0.0, 0.6667, 0.4963], ["Si", 0.0, 0.1667, 0.4963], ["C", 0.1667, 0.6667, 0.4823], ["C", 0.3333, 0.0, 0.4823], ["C", 0.1667, 0.1667, 0.4823], ["C", 0.3333, 0.5, 0.4823], ["C", 0.5, 0.8333, 0.4823], ["C", 0.5, 0.3333, 0.4823], ["C", 0.6667, 0.6667, 0.4823], ["C", 0.8333, 0.0, 0.4823], ["C", 0.6667, 0.1667, 0.4823], ["C", 0.8333, 0.5, 0.4823], ["C", 0.0, 0.8333, 0.4823], ["C", 0.0, 0.3333, 0.4823], ["Si", 0.1667, 0.6667, 0.4404], ["Si", 0.3333, 0.0, 0.4404], ["Si", 0.1667, 0.1667, 0.4404], ["Si", 0.3333, 0.5, 0.4404], ["Si", 0.5, 0.8333, 0.4404], ["Si", 0.5, 0.3333, 0.4404], ["Si", 0.6667, 0.6667, 0.4404], ["Si", 0.8333, 0.0, 0.4404], ["Si", 0.6667, 0.1667, 0.4404], ["Si", 0.8333, 0.5, 0.4404], ["Si", 0.0, 0.8333, 0.4404], ["Si", 0.0, 0.3333, 0.4404], ["C", 1.0, 0.5, 0.4266], ["C", 0.1667, 0.8333, 0.4266], ["C", 0.0, 0.0, 0.4266], ["C", 0.1667, 0.3333, 0.4266], ["C", 0.3333, 0.6667, 0.4266], ["C", 0.3333, 0.1667, 0.4266], ["C", 0.5, 0.5, 0.4266], ["C", 0.6667, 0.8333, 0.4266], ["C", 0.5, 1.0, 0.4266], ["C", 0.6667, 0.3333, 0.4266], ["C", 0.8333, 0.6667, 0.4266], ["C", 0.8333, 0.1667, 0.4266], ["Si", 1.0, 0.5, 0.3845], ["Si", 0.1667, 0.8333, 0.3845], ["Si", 0.0, 0.0, 0.3845], ["Si", 0.1667, 0.3333, 0.3845], ["Si", 0.3333, 0.6667, 0.3845], ["Si", 0.3333, 0.1667, 0.3845], ["Si", 0.5, 0.5, 0.3845], ["Si", 0.6667, 0.8333, 0.3845], ["Si", 0.5, 1.0, 0.3845], ["Si", 0.6667, 0.3333, 0.3845], ["Si", 0.8333, 0.6667, 0.3845], ["Si", 0.8333, 0.1667, 0.3845], ["C", 0.1667, 0.6667, 0.3706], ["C", 0.3333, 0.0, 0.3706], ["C", 0.1667, 0.1667, 0.3706], ["C", 0.3333, 0.5, 0.3706], ["C", 0.5, 0.8333, 0.3706], ["C", 0.5, 0.3333, 0.3706], ["C", 0.6667, 0.6667, 0.3706], ["C", 0.8333, 0.0, 0.3706], ["C", 0.6667, 0.1667, 0.3706], ["C", 0.8333, 0.5, 0.3706], ["C", 0.0, 0.8333, 0.3706], ["C", 0.0, 0.3333, 0.3706], ["H", 0.1667, 0.6667, 0.3468], ["H", 0.3333, 0.0, 0.3468], ["H", 0.1667, 0.1667, 0.3468], ["H", 0.3333, 0.5, 0.3468], ["H", 0.5, 0.8333, 0.3468], ["H", 0.5, 0.3333, 0.3468], ["H", 0.6667, 0.6667, 0.3468], ["H", 0.8333, 0.0, 0.3468], ["H", 0.6667, 0.1667, 0.3468], ["H", 0.8333, 0.5, 0.3468], ["H", 0.0, 0.8333, 0.3468], ["H", 0.0, 0.3333, 0.3468], ["Si", 0.0019, 0.5, 0.0004], ["Si", 0.1719, 0.8309, 0.9975], ["Si", 0.0036, 0.0035, 0.9995], ["Si", 0.1705, 0.3369, 0.0023], ["Si", 0.3385, 0.6699, 0.0001], ["Si", 0.3363, 0.1708, 0.9993], ["Si", 0.5016, 0.5053, 0.9989], ["Si", 0.6743, 0.8455, 0.9982], ["Si", 0.5053, 0.0082, 0.9982], ["Si", 0.6713, 0.3373, 0.9995], ["Si", 0.8379, 0.6695, 0.9993], ["Si", 0.8382, 0.1717, 0.0005], ["C", 0.1697, 0.6657, 0.0137], ["C", 0.3363, 0.0018, 0.0125], ["C", 0.1695, 0.1693, 0.0142], ["C", 0.3367, 0.5042, 0.0149], ["C", 0.5041, 0.8392, 0.0123], ["C", 0.5046, 0.3386, 0.0132], ["C", 0.671, 0.6741, 0.012], ["C", 0.8372, 0.0049, 0.0142], ["C", 0.6702, 0.1702, 0.0136], ["C", 0.8368, 0.5027, 0.014], ["C", 0.0057, 0.8359, 0.0126], ["C", 0.0023, 0.3356, 0.0148], ["Si", 0.1671, 0.6664, 0.0556], ["Si", 0.3337, 0.0, 0.0549], ["Si", 0.1671, 0.1667, 0.0559], ["Si", 0.334, 0.5009, 0.0562], ["Si", 0.5008, 0.8346, 0.0552], ["Si", 0.5008, 0.3344, 0.0553], ["Si", 0.6675, 0.6683, 0.0549], ["Si", 0.8336, 0.0003, 0.0558], ["Si", 0.6667, 0.1669, 0.0556], ["Si", 0.8338, 0.5005, 0.0558], ["Si", 0.0014, 0.8338, 0.055], ["Si", 1.0, 0.3336, 0.0563], ["C", 0.1667, 0.5, 0.0697], ["C", 0.3333, 0.8333, 0.0697], ["C", 0.1667, 1.0, 0.0697], ["C", 0.3333, 0.3333, 0.0697], ["C", 0.5, 0.6667, 0.0697], ["C", 0.5, 0.1667, 0.0697], ["C", 0.6667, 0.5, 0.0697], ["C", 0.8333, 0.8333, 0.0697], ["C", 0.6667, 1.0, 0.0697], ["C", 0.8333, 0.3333, 0.0697], ["C", 0.0, 0.6667, 0.0697], ["C", 0.0, 0.1667, 0.0697], ["Si", 0.1667, 0.5, 0.1117], ["Si", 0.3333, 0.8333, 0.1117], ["Si", 0.1667, 1.0, 0.1117], ["Si", 0.3333, 0.3333, 0.1117], ["Si", 0.5, 0.6667, 0.1117], ["Si", 0.5, 0.1667, 0.1117], ["Si", 0.6667, 0.5, 0.1117], ["Si", 0.8333, 0.8333, 0.1117], ["Si", 0.6667, 1.0, 0.1117], ["Si", 0.8333, 0.3333, 0.1117], ["Si", 0.0, 0.6667, 0.1117], ["Si", 0.0, 0.1667, 0.1117], ["C", 0.1667, 0.6667, 0.1257], ["C", 0.3333, 0.0, 0.1257], ["C", 0.1667, 0.1667, 0.1257], ["C", 0.3333, 0.5, 0.1257], ["C", 0.5, 0.8333, 0.1257], ["C", 0.5, 0.3333, 0.1257], ["C", 0.6667, 0.6667, 0.1257], ["C", 0.8333, 0.0, 0.1257], ["C", 0.6667, 0.1667, 0.1257], ["C", 0.8333, 0.5, 0.1257], ["C", 0.0, 0.8333, 0.1257], ["C", 0.0, 0.3333, 0.1257], ["Si", 0.1667, 0.6667, 0.1676], ["Si", 0.3333, 0.0, 0.1676], ["Si", 0.1667, 0.1667, 0.1676], ["Si", 0.3333, 0.5, 0.1676], ["Si", 0.5, 0.8333, 0.1676], ["Si", 0.5, 0.3333, 0.1676], ["Si", 0.6667, 0.6667, 0.1676], ["Si", 0.8333, 0.0, 0.1676], ["Si", 0.6667, 0.1667, 0.1676], ["Si", 0.8333, 0.5, 0.1676], ["Si", 0.0, 0.8333, 0.1676], ["Si", 0.0, 0.3333, 0.1676], ["C", 1.0, 0.5, 0.1814], ["C", 0.1667, 0.8333, 0.1814], ["C", 0.0, 0.0, 0.1814], ["C", 0.1667, 0.3333, 0.1814], ["C", 0.3333, 0.6667, 0.1814], ["C", 0.3333, 0.1667, 0.1814], ["C", 0.5, 0.5, 0.1814], ["C", 0.6667, 0.8333, 0.1814], ["C", 0.5, 1.0, 0.1814], ["C", 0.6667, 0.3333, 0.1814], ["C", 0.8333, 0.6667, 0.1814], ["C", 0.8333, 0.1667, 0.1814], ["Si", 1.0, 0.5, 0.2234], ["Si", 0.1667, 0.8333, 0.2234], ["Si", 0.0, 0.0, 0.2234], ["Si", 0.1667, 0.3333, 0.2234], ["Si", 0.3333, 0.6667, 0.2234], ["Si", 0.3333, 0.1667, 0.2234], ["Si", 0.5, 0.5, 0.2234], ["Si", 0.6667, 0.8333, 0.2234], ["Si", 0.5, 1.0, 0.2234], ["Si", 0.6667, 0.3333, 0.2234], ["Si", 0.8333, 0.6667, 0.2234], ["Si", 0.8333, 0.1667, 0.2234], ["C", 0.1667, 0.6667, 0.2374], ["C", 0.3333, 0.0, 0.2374], ["C", 0.1667, 0.1667, 0.2374], ["C", 0.3333, 0.5, 0.2374], ["C", 0.5, 0.8333, 0.2374], ["C", 0.5, 0.3333, 0.2374], ["C", 0.6667, 0.6667, 0.2374], ["C", 0.8333, 0.0, 0.2374], ["C", 0.6667, 0.1667, 0.2374], ["C", 0.8333, 0.5, 0.2374], ["C", 0.0, 0.8333, 0.2374], ["C", 0.0, 0.3333, 0.2374], ["H", 0.1667, 0.6667, 0.2612], ["H", 0.3333, 0.0, 0.2612], ["H", 0.1667, 0.1667, 0.2612], ["H", 0.3333, 0.5, 0.2612], ["H", 0.5, 0.8333, 0.2612], ["H", 0.5, 0.3333, 0.2612], ["H", 0.6667, 0.6667, 0.2612], ["H", 0.8333, 0.0, 0.2612], ["H", 0.6667, 0.1667, 0.2612], ["H", 0.8333, 0.5, 0.2612], ["H", 0.0, 0.8333, 0.2612], ["H", 0.0, 0.3333, 0.2612], ["Al", 0.0837, 0.1767, 0.6699], ["O", 0.4287, 0.8031, 0.7295], ["O", 0.7015, 0.763, 0.859], ["O", 0.7327, 0.9083, 0.7427], ["Al", 0.6797, 0.185, 0.6691], ["O", 0.5097, 0.6012, 0.8115], ["O", 0.7353, 0.0415, 0.8508], ["O", 0.8558, 0.1827, 0.9634], ["O", 0.1774, 0.5022, 0.9223], ["O", 0.3431, 0.3719, 0.9167], ["Ti", 0.5117, 0.852, 0.933], ["Al", 0.3483, 0.0209, 0.6638], ["O", 0.2156, 0.3377, 0.8037], ["O", 0.608, 0.0249, 0.91], ["Al", 0.3264, 0.4882, 0.9436], ["O", 0.3014, 0.6671, 0.7878], ["Al", 0.4811, 0.986, 0.7145], ["O", 0.1579, 0.3359, 0.644], ["Al", 0.2821, 0.4865, 0.671], ["O", 0.5252, 0.023, 0.9612], ["O", 0.1998, 0.8372, 0.6449], ["O", 0.4763, 0.359, 0.862], ["O", 0.1956, 0.0765, 0.9067], ["Al", 0.9893, 0.4883, 0.7104], ["O", 0.018, 0.6265, 0.8066], ["Al", 0.3402, 0.203, 0.9269], ["O", 0.6855, 0.5123, 0.6909], ["O", 0.8223, 0.3654, 0.6906], ["O", 0.1547, 0.2423, 0.8681], ["O", 0.6864, 0.3353, 0.9633], ["Al", 0.1579, 0.2349, 0.7689], ["O", 0.2186, 0.1136, 0.7694], ["Al", 0.3574, 0.5321, 0.783], ["O", 0.4643, 0.3433, 0.7309], ["Al", 0.1513, 0.1994, 0.8306], ["Al", 0.6682, 0.6833, 0.784], ["O", 0.1711, 0.3528, 0.9657], ["O", 0.0209, 0.6631, 0.6922], ["O", 0.9566, 0.3579, 0.8335], ["Al", 0.8471, 0.1847, 0.8262], ["O", 0.6802, 0.2952, 0.7484], ["O", 0.2265, 0.3075, 0.6927], ["O", 0.2619, 0.1156, 0.8299], ["Al", 0.5773, 0.0088, 0.8703], ["O", 0.1614, 0.6475, 0.8518], ["O", 0.9868, 0.5345, 0.6428], ["Al", 0.3001, 0.6778, 0.878], ["O", 0.9579, 0.088, 0.8252], ["O", 0.4398, 0.572, 0.6984], ["O", 0.7978, 0.1403, 0.6456], ["Al", 0.9145, 0.9896, 0.7254], ["O", 0.8388, 0.6528, 0.9633], ["Al", 0.8182, 0.5047, 0.6658], ["O", 0.3474, 0.6709, 0.9623], ["O", 0.7409, 0.1278, 0.7919], ["Al", 0.2066, 0.7169, 0.8143], ["O", 0.9896, 0.0063, 0.964], ["Al", 0.1722, 0.6677, 0.9379], ["Al", 0.5153, 0.681, 0.8462], ["Al", 0.1139, 0.8283, 0.7151], ["O", 0.5699, 0.746, 0.9128], ["O", 0.5084, 0.2337, 0.9141], ["O", 0.69, 0.3355, 0.6437], ["O", 0.1454, 0.7776, 0.7508], ["Al", 0.4509, 0.208, 0.8403], ["O", 0.7415, 0.8642, 0.8008], ["Al", 0.3283, 0.8208, 0.762], ["O", 0.2581, 0.4088, 0.7518], ["O", 0.4861, 0.5213, 0.6453], ["O", 0.0128, 0.6353, 0.9169], ["O", 0.8736, 0.9299, 0.906], ["Al", 0.0568, 0.1037, 0.8984], ["O", 0.5572, 0.1562, 0.8602], ["Al", 0.3544, 0.409, 0.7203], ["O", 0.0111, 0.0297, 0.6445], ["Al", 0.1476, 0.6586, 0.6643], ["O", 0.3282, 0.775, 0.9117], ["O", 0.0002, 0.4875, 0.9628], ["O", 0.7218, 0.5735, 0.9054], ["Ti", 0.8467, 0.536, 0.9344], ["O", 0.3342, 0.1742, 0.9642], ["O", 0.9215, 0.0843, 0.6924], ["Al", 0.6318, 0.63, 0.6718], ["O", 0.9818, 0.1893, 0.9192], ["Al", 0.9646, 0.5185, 0.8401], ["O", 0.4631, 0.8186, 0.8569], ["O", 0.0192, 0.9159, 0.7178], ["Al", 0.3333, 0.3802, 0.8786], ["O", 0.3145, 0.1456, 0.6452], ["O", 0.6867, 0.8845, 0.9612], ["O", 0.5008, 0.0316, 0.6439], ["Al", 0.6038, 0.1666, 0.7756], ["O", 0.6751, 0.8347, 0.6434], ["Al", 0.7978, 0.0123, 0.7747], ["O", 0.6919, 0.7888, 0.6948], ["O", 0.5232, 0.1671, 0.6927], ["Al", 0.7486, 0.9614, 0.6737], ["Al", 0.5606, 0.7458, 0.7249], ["O", 0.4952, 0.19, 0.8023], ["O", 0.2914, 0.8922, 0.7996], ["Al", 0.7299, 0.748, 0.8993], ["Al", 0.7971, 0.9242, 0.8376], ["O", 0.2976, 0.6409, 0.6454], ["O", 0.7733, 0.3466, 0.9119], ["O", 0.4805, 0.5118, 0.9637], ["O", 0.3667, 0.5549, 0.868], ["O", 0.466, 0.0183, 0.7546], ["Al", 0.6219, 0.1898, 0.9351], ["O", 0.2957, 0.9221, 0.698], ["O", 0.9722, 0.1179, 0.7581], ["O", 0.798, 0.4741, 0.8566], ["O", 0.8117, 0.6594, 0.7747], ["O", 0.6374, 0.0204, 0.692], ["Al", 0.0257, 0.3428, 0.9422], ["Al", 0.9618, 0.6339, 0.7692], ["Ti", 0.6612, 0.387, 0.8848], ["O", 0.9587, 0.5014, 0.7467], ["O", 0.5256, 0.6323, 0.7575], ["O", 0.7946, 0.6416, 0.6447], ["Al", 0.8651, 0.0271, 0.9427], ["Al", 0.3036, 0.0627, 0.7941], ["O", 0.1806, 0.8037, 0.9626], ["Ti", 0.6142, 0.3413, 0.7163], ["O", 0.1487, 0.522, 0.6898]]}, "structure_after_r2scan": {"lattice_angstrom": [[9.228, 5.328, 0.0], [-9.228, 5.328, 0.0], [0.0, 0.0, 45.073]], "sites_fractional": [["Si", 0.9931, 0.5012, 0.6068], ["Si", 0.1682, 0.8314, 0.6083], ["Si", 0.9995, 0.0025, 0.6089], ["Si", 0.1614, 0.3307, 0.6073], ["Si", 0.3271, 0.6611, 0.6085], ["Si", 0.3273, 0.1617, 0.6094], ["Si", 0.4947, 0.5004, 0.6091], ["Si", 0.6661, 0.8331, 0.6078], ["Si", 0.4977, 0.0018, 0.6076], ["Si", 0.6656, 0.3302, 0.6077], ["Si", 0.8234, 0.6617, 0.6088], ["Si", 0.825, 0.1594, 0.609], ["C", 0.1639, 0.6645, 0.5937], ["C", 0.3303, 0.9985, 0.5938], ["C", 0.1653, 0.1666, 0.5939], ["C", 0.3289, 0.4974, 0.5942], ["C", 0.4956, 0.8314, 0.5956], ["C", 0.4966, 0.3318, 0.5963], ["C", 0.6614, 0.6647, 0.594], ["C", 0.8322, 0.9992, 0.5939], ["C", 0.664, 0.1645, 0.5934], ["C", 0.8277, 0.499, 0.5933], ["C", 0.9971, 0.8308, 0.5968], ["C", 0.9932, 0.331, 0.5954], ["Si", 0.1665, 0.6665, 0.552], ["Si", 0.3327, 0.9998, 0.5521], ["Si", 0.1668, 0.1666, 0.5523], ["Si", 0.3328, 0.4996, 0.5522], ["Si", 0.4989, 0.8328, 0.5527], ["Si", 0.4992, 0.333, 0.553], ["Si", 0.6657, 0.666, 0.5523], ["Si", 0.8334, 0.0002, 0.5523], ["Si", 0.6664, 0.1662, 0.552], ["Si", 0.8321, 0.4999, 0.5519], ["Si", 0.9994, 0.8327, 0.5531], ["Si", 0.9982, 0.3324, 0.5526], ["C", 0.1667, 0.5, 0.5383], ["C", 0.3333, 0.8333, 0.5383], ["C", 0.1667, 1.0, 0.5383], ["C", 0.3333, 0.3333, 0.5383], ["C", 0.5, 0.6667, 0.5383], ["C", 0.5, 0.1667, 0.5383], ["C", 0.6667, 0.5, 0.5383], ["C", 0.8333, 0.8333, 0.5383], ["C", 0.6667, 1.0, 0.5383], ["C", 0.8333, 0.3333, 0.5383], ["C", 0.0, 0.6667, 0.5383], ["C", 0.0, 0.1667, 0.5383], ["Si", 0.1667, 0.5, 0.4963], ["Si", 0.3333, 0.8333, 0.4963], ["Si", 0.1667, 1.0, 0.4963], ["Si", 0.3333, 0.3333, 0.4963], ["Si", 0.5, 0.6667, 0.4963], ["Si", 0.5, 0.1667, 0.4963], ["Si", 0.6667, 0.5, 0.4963], ["Si", 0.8333, 0.8333, 0.4963], ["Si", 0.6667, 1.0, 0.4963], ["Si", 0.8333, 0.3333, 0.4963], ["Si", 0.0, 0.6667, 0.4963], ["Si", 0.0, 0.1667, 0.4963], ["C", 0.1667, 0.6667, 0.4823], ["C", 0.3333, 0.0, 0.4823], ["C", 0.1667, 0.1667, 0.4823], ["C", 0.3333, 0.5, 0.4823], ["C", 0.5, 0.8333, 0.4823], ["C", 0.5, 0.3333, 0.4823], ["C", 0.6667, 0.6667, 0.4823], ["C", 0.8333, 0.0, 0.4823], ["C", 0.6667, 0.1667, 0.4823], ["C", 0.8333, 0.5, 0.4823], ["C", 0.0, 0.8333, 0.4823], ["C", 0.0, 0.3333, 0.4823], ["Si", 0.1667, 0.6667, 0.4404], ["Si", 0.3333, 0.0, 0.4404], ["Si", 0.1667, 0.1667, 0.4404], ["Si", 0.3333, 0.5, 0.4404], ["Si", 0.5, 0.8333, 0.4404], ["Si", 0.5, 0.3333, 0.4404], ["Si", 0.6667, 0.6667, 0.4404], ["Si", 0.8333, 0.0, 0.4404], ["Si", 0.6667, 0.1667, 0.4404], ["Si", 0.8333, 0.5, 0.4404], ["Si", 0.0, 0.8333, 0.4404], ["Si", 0.0, 0.3333, 0.4404], ["C", 1.0, 0.5, 0.4266], ["C", 0.1667, 0.8333, 0.4266], ["C", 0.0, 0.0, 0.4266], ["C", 0.1667, 0.3333, 0.4266], ["C", 0.3333, 0.6667, 0.4266], ["C", 0.3333, 0.1667, 0.4266], ["C", 0.5, 0.5, 0.4266], ["C", 0.6667, 0.8333, 0.4266], ["C", 0.5, 1.0, 0.4266], ["C", 0.6667, 0.3333, 0.4266], ["C", 0.8333, 0.6667, 0.4266], ["C", 0.8333, 0.1667, 0.4266], ["Si", 1.0, 0.5, 0.3845], ["Si", 0.1667, 0.8333, 0.3845], ["Si", 0.0, 0.0, 0.3845], ["Si", 0.1667, 0.3333, 0.3845], ["Si", 0.3333, 0.6667, 0.3845], ["Si", 0.3333, 0.1667, 0.3845], ["Si", 0.5, 0.5, 0.3845], ["Si", 0.6667, 0.8333, 0.3845], ["Si", 0.5, 1.0, 0.3845], ["Si", 0.6667, 0.3333, 0.3845], ["Si", 0.8333, 0.6667, 0.3845], ["Si", 0.8333, 0.1667, 0.3845], ["C", 0.1667, 0.6667, 0.3706], ["C", 0.3333, 0.0, 0.3706], ["C", 0.1667, 0.1667, 0.3706], ["C", 0.3333, 0.5, 0.3706], ["C", 0.5, 0.8333, 0.3706], ["C", 0.5, 0.3333, 0.3706], ["C", 0.6667, 0.6667, 0.3706], ["C", 0.8333, 0.0, 0.3706], ["C", 0.6667, 0.1667, 0.3706], ["C", 0.8333, 0.5, 0.3706], ["C", 0.0, 0.8333, 0.3706], ["C", 0.0, 0.3333, 0.3706], ["H", 0.1667, 0.6667, 0.3468], ["H", 0.3333, 0.0, 0.3468], ["H", 0.1667, 0.1667, 0.3468], ["H", 0.3333, 0.5, 0.3468], ["H", 0.5, 0.8333, 0.3468], ["H", 0.5, 0.3333, 0.3468], ["H", 0.6667, 0.6667, 0.3468], ["H", 0.8333, 0.0, 0.3468], ["H", 0.6667, 0.1667, 0.3468], ["H", 0.8333, 0.5, 0.3468], ["H", 0.0, 0.8333, 0.3468], ["H", 0.0, 0.3333, 0.3468], ["Si", 0.0028, 0.498, 0.0005], ["Si", 0.1722, 0.8296, 0.9977], ["Si", 0.0032, 0.0012, 0.9996], ["Si", 0.1706, 0.3347, 0.0022], ["Si", 0.3379, 0.6673, 0.0003], ["Si", 0.3363, 0.168, 0.9997], ["Si", 0.5013, 0.5027, 0.9991], ["Si", 0.674, 0.842, 0.9987], ["Si", 0.505, 0.0051, 0.9986], ["Si", 0.6714, 0.335, 0.9998], ["Si", 0.838, 0.6671, 0.9994], ["Si", 0.838, 0.1693, 0.0005], ["C", 0.1697, 0.6642, 0.0138], ["C", 0.3364, 0.9998, 0.0127], ["C", 0.1695, 0.1674, 0.0141], ["C", 0.3365, 0.502, 0.0148], ["C", 0.5039, 0.8365, 0.0124], ["C", 0.5046, 0.3365, 0.0132], ["C", 0.671, 0.6713, 0.012], ["C", 0.837, 0.003, 0.0143], ["C", 0.6703, 0.168, 0.0137], ["C", 0.8373, 0.5008, 0.0139], ["C", 0.0056, 0.8341, 0.0125], ["C", 0.0024, 0.3335, 0.0146], ["Si", 0.1669, 0.6659, 0.0557], ["Si", 0.3337, 0.9995, 0.0551], ["Si", 0.167, 0.1664, 0.0558], ["Si", 0.3338, 0.5004, 0.0562], ["Si", 0.5007, 0.834, 0.0553], ["Si", 0.5009, 0.3341, 0.0553], ["Si", 0.6675, 0.6678, 0.055], ["Si", 0.8336, 0.0002, 0.0558], ["Si", 0.6668, 0.1665, 0.0557], ["Si", 0.834, 0.5001, 0.0558], ["Si", 0.0014, 0.8335, 0.055], ["Si", 0.0, 0.3332, 0.0563], ["C", 0.1667, 0.5, 0.0697], ["C", 0.3333, 0.8333, 0.0697], ["C", 0.1667, 1.0, 0.0697], ["C", 0.3333, 0.3333, 0.0697], ["C", 0.5, 0.6667, 0.0697], ["C", 0.5, 0.1667, 0.0697], ["C", 0.6667, 0.5, 0.0697], ["C", 0.8333, 0.8333, 0.0697], ["C", 0.6667, 1.0, 0.0697], ["C", 0.8333, 0.3333, 0.0697], ["C", 0.0, 0.6667, 0.0697], ["C", 0.0, 0.1667, 0.0697], ["Si", 0.1667, 0.5, 0.1117], ["Si", 0.3333, 0.8333, 0.1117], ["Si", 0.1667, 1.0, 0.1117], ["Si", 0.3333, 0.3333, 0.1117], ["Si", 0.5, 0.6667, 0.1117], ["Si", 0.5, 0.1667, 0.1117], ["Si", 0.6667, 0.5, 0.1117], ["Si", 0.8333, 0.8333, 0.1117], ["Si", 0.6667, 1.0, 0.1117], ["Si", 0.8333, 0.3333, 0.1117], ["Si", 0.0, 0.6667, 0.1117], ["Si", 0.0, 0.1667, 0.1117], ["C", 0.1667, 0.6667, 0.1257], ["C", 0.3333, 0.0, 0.1257], ["C", 0.1667, 0.1667, 0.1257], ["C", 0.3333, 0.5, 0.1257], ["C", 0.5, 0.8333, 0.1257], ["C", 0.5, 0.3333, 0.1257], ["C", 0.6667, 0.6667, 0.1257], ["C", 0.8333, 0.0, 0.1257], ["C", 0.6667, 0.1667, 0.1257], ["C", 0.8333, 0.5, 0.1257], ["C", 0.0, 0.8333, 0.1257], ["C", 0.0, 0.3333, 0.1257], ["Si", 0.1667, 0.6667, 0.1676], ["Si", 0.3333, 0.0, 0.1676], ["Si", 0.1667, 0.1667, 0.1676], ["Si", 0.3333, 0.5, 0.1676], ["Si", 0.5, 0.8333, 0.1676], ["Si", 0.5, 0.3333, 0.1676], ["Si", 0.6667, 0.6667, 0.1676], ["Si", 0.8333, 0.0, 0.1676], ["Si", 0.6667, 0.1667, 0.1676], ["Si", 0.8333, 0.5, 0.1676], ["Si", 0.0, 0.8333, 0.1676], ["Si", 0.0, 0.3333, 0.1676], ["C", 1.0, 0.5, 0.1814], ["C", 0.1667, 0.8333, 0.1814], ["C", 0.0, 0.0, 0.1814], ["C", 0.1667, 0.3333, 0.1814], ["C", 0.3333, 0.6667, 0.1814], ["C", 0.3333, 0.1667, 0.1814], ["C", 0.5, 0.5, 0.1814], ["C", 0.6667, 0.8333, 0.1814], ["C", 0.5, 1.0, 0.1814], ["C", 0.6667, 0.3333, 0.1814], ["C", 0.8333, 0.6667, 0.1814], ["C", 0.8333, 0.1667, 0.1814], ["Si", 1.0, 0.5, 0.2234], ["Si", 0.1667, 0.8333, 0.2234], ["Si", 0.0, 0.0, 0.2234], ["Si", 0.1667, 0.3333, 0.2234], ["Si", 0.3333, 0.6667, 0.2234], ["Si", 0.3333, 0.1667, 0.2234], ["Si", 0.5, 0.5, 0.2234], ["Si", 0.6667, 0.8333, 0.2234], ["Si", 0.5, 1.0, 0.2234], ["Si", 0.6667, 0.3333, 0.2234], ["Si", 0.8333, 0.6667, 0.2234], ["Si", 0.8333, 0.1667, 0.2234], ["C", 0.1667, 0.6667, 0.2374], ["C", 0.3333, 0.0, 0.2374], ["C", 0.1667, 0.1667, 0.2374], ["C", 0.3333, 0.5, 0.2374], ["C", 0.5, 0.8333, 0.2374], ["C", 0.5, 0.3333, 0.2374], ["C", 0.6667, 0.6667, 0.2374], ["C", 0.8333, 0.0, 0.2374], ["C", 0.6667, 0.1667, 0.2374], ["C", 0.8333, 0.5, 0.2374], ["C", 0.0, 0.8333, 0.2374], ["C", 0.0, 0.3333, 0.2374], ["H", 0.1667, 0.6667, 0.2612], ["H", 0.3333, 0.0, 0.2612], ["H", 0.1667, 0.1667, 0.2612], ["H", 0.3333, 0.5, 0.2612], ["H", 0.5, 0.8333, 0.2612], ["H", 0.5, 0.3333, 0.2612], ["H", 0.6667, 0.6667, 0.2612], ["H", 0.8333, 0.0, 0.2612], ["H", 0.6667, 0.1667, 0.2612], ["H", 0.8333, 0.5, 0.2612], ["H", 0.0, 0.8333, 0.2612], ["H", 0.0, 0.3333, 0.2612], ["Al", 0.0845, 0.1704, 0.6698], ["O", 0.4344, 0.7908, 0.73], ["O", 0.7024, 0.7457, 0.8598], ["O", 0.7393, 0.8948, 0.7432], ["Al", 0.6776, 0.1744, 0.6686], ["O", 0.5132, 0.5841, 0.812], ["O", 0.7353, 0.0203, 0.8512], ["O", 0.8544, 0.1788, 0.963], ["O", 0.1837, 0.4997, 0.9206], ["O", 0.343, 0.358, 0.9172], ["Ti", 0.513, 0.8431, 0.9339], ["Al", 0.3459, 0.0097, 0.6637], ["O", 0.2197, 0.3184, 0.8043], ["O", 0.6151, 0.0136, 0.9107], ["Al", 0.3283, 0.4796, 0.9433], ["O", 0.3063, 0.6501, 0.7882], ["Al", 0.4842, 0.9737, 0.7148], ["O", 0.1601, 0.3303, 0.6441], ["Al", 0.2887, 0.4794, 0.6704], ["O", 0.5258, 0.0173, 0.9614], ["O", 0.2003, 0.8302, 0.6451], ["O", 0.4778, 0.3395, 0.8628], ["O", 0.1967, 0.0633, 0.9076], ["Al", 0.9935, 0.4769, 0.7102], ["O", 0.0235, 0.6069, 0.8072], ["Al", 0.3425, 0.1897, 0.9273], ["O", 0.6874, 0.5015, 0.6915], ["O", 0.8241, 0.3568, 0.6908], ["O", 0.1566, 0.225, 0.8685], ["O", 0.6894, 0.3326, 0.9635], ["Al", 0.1651, 0.2187, 0.7695], ["O", 0.2244, 0.0963, 0.7701], ["Al", 0.3641, 0.5171, 0.7831], ["O", 0.4689, 0.3309, 0.7308], ["Al", 0.1532, 0.1796, 0.8311], ["Al", 0.6727, 0.6647, 0.7846], ["O", 0.1712, 0.3508, 0.9654], ["O", 0.0253, 0.6531, 0.6929], ["O", 0.9546, 0.3375, 0.8352], ["Al", 0.8478, 0.1652, 0.8271], ["O", 0.6834, 0.2816, 0.7495], ["O", 0.2296, 0.2971, 0.6925], ["O", 0.2642, 0.0958, 0.8306], ["Al", 0.5776, 0.9878, 0.871], ["O", 0.1632, 0.6265, 0.8529], ["O", 0.9875, 0.5293, 0.643], ["Al", 0.2964, 0.6529, 0.8806], ["O", 0.9595, 0.0686, 0.8257], ["O", 0.4444, 0.5603, 0.6988], ["O", 0.8, 0.1373, 0.6456], ["Al", 0.9202, 0.9791, 0.7256], ["O", 0.8398, 0.6484, 0.9633], ["Al", 0.8187, 0.4954, 0.6658], ["O", 0.344, 0.6658, 0.9624], ["O", 0.7442, 0.1092, 0.7924], ["Al", 0.2121, 0.6978, 0.8154], ["O", 0.9881, 0.0031, 0.9642], ["Al", 0.1767, 0.6673, 0.9385], ["Al", 0.5151, 0.663, 0.8469], ["Al", 0.1192, 0.8172, 0.7158], ["O", 0.5684, 0.7319, 0.9138], ["O", 0.5123, 0.2225, 0.9148], ["O", 0.6902, 0.3291, 0.6439], ["O", 0.1498, 0.7633, 0.7512], ["Al", 0.4526, 0.1872, 0.8413], ["O", 0.7469, 0.8456, 0.8011], ["Al", 0.3325, 0.8051, 0.7626], ["O", 0.2654, 0.3926, 0.7523], ["O", 0.4833, 0.5147, 0.6457], ["O", 0.0152, 0.6297, 0.9174], ["O", 0.873, 0.9195, 0.9069], ["Al", 0.0581, 0.0913, 0.8995], ["O", 0.5561, 0.1333, 0.861], ["Al", 0.3582, 0.3957, 0.72], ["O", 0.0091, 0.025, 0.6445], ["Al", 0.1496, 0.6497, 0.6644], ["O", 0.3318, 0.7705, 0.912], ["O", 0.0046, 0.4847, 0.9626], ["O", 0.7222, 0.5613, 0.9059], ["Ti", 0.85, 0.5297, 0.9354], ["O", 0.3359, 0.1685, 0.9646], ["O", 0.9242, 0.0751, 0.693], ["Al", 0.6311, 0.6166, 0.6726], ["O", 0.9847, 0.1824, 0.9192], ["Al", 0.968, 0.501, 0.841], ["O", 0.4623, 0.7977, 0.8582], ["O", 0.0257, 0.9065, 0.7177], ["Al", 0.3351, 0.3619, 0.879], ["O", 0.3129, 0.1365, 0.6455], ["O", 0.686, 0.879, 0.9616], ["O", 0.5016, 0.0272, 0.6441], ["Al", 0.6078, 0.1501, 0.7762], ["O", 0.6762, 0.833, 0.6435], ["Al", 0.8052, 0.996, 0.7755], ["O", 0.6943, 0.7783, 0.6947], ["O", 0.5269, 0.158, 0.6936], ["Al", 0.7513, 0.9525, 0.674], ["Al", 0.5671, 0.7348, 0.7256], ["O", 0.4991, 0.1709, 0.8034], ["O", 0.2947, 0.8729, 0.8004], ["Al", 0.7292, 0.7365, 0.9004], ["Al", 0.7987, 0.905, 0.838], ["O", 0.299, 0.6355, 0.6453], ["O", 0.7782, 0.3377, 0.9128], ["O", 0.4814, 0.5094, 0.9638], ["O", 0.3683, 0.5357, 0.8687], ["O", 0.4687, 0.0037, 0.7552], ["Al", 0.6275, 0.1828, 0.9362], ["O", 0.2998, 0.9116, 0.6982], ["O", 0.979, 0.1031, 0.7587], ["O", 0.801, 0.4605, 0.8573], ["O", 0.8154, 0.6389, 0.7754], ["O", 0.6397, 0.011, 0.6921], ["Al", 0.0268, 0.3378, 0.9416], ["Al", 0.9674, 0.6162, 0.7698], ["Ti", 0.6659, 0.3767, 0.8857], ["O", 0.9651, 0.486, 0.7468], ["O", 0.5325, 0.6193, 0.7579], ["O", 0.7921, 0.6326, 0.6451], ["Al", 0.863, 0.0214, 0.9428], ["Al", 0.3079, 0.0438, 0.7948], ["O", 0.1825, 0.8021, 0.9629], ["Ti", 0.6212, 0.3302, 0.7171], ["O", 0.1527, 0.512, 0.6894]]}, "definitions": "The barrier for holes is the channel's valence edge less the insulator's, and that for electrons is the insulator's conduction edge less the channel's. By our own rule, the glass's valence edge passes over one filled level for every 20 anions, which in oxides usually puts it 0.2 to 0.7 eV under the highest, and with nitrogen can put it further. Its conduction edge passes over up to as many empty levels that are spread over fewer than ten atoms.", "run_times": ["r²SCAN and HSE06 on the channel's crystal (8 atoms): 8 s on 16 vCPUs (Intel Xeon).", "melt, quench and vibrations of the glass with PET-MAD, 6 runs (125 atoms): 1,057 to 2,979 s each on 4 vCPUs (AMD EPYC, Intel Xeon).", "r²SCAN relaxation of the glass in the DFT code, 6 runs (125 atoms): 115 to 722 s each on 16 vCPUs (AMD EPYC, Intel Xeon).", "levels of the glass in the DFT code, once with HSE06 and twice with dielectric-dependent PBE0, 6 runs (125 atoms): 191 to 329 s each on 16 vCPUs (AMD EPYC).", "melt and quench of the insulator on the channel with PET-MAD, 10 runs (292 atoms): 1,363 to 2,437 s each on 16 vCPUs (AMD EPYC).", "r²SCAN relaxation of the stack in the DFT code, 10 runs (388 atoms): 156 to 417 s each on 16 vCPUs (AMD EPYC, Intel Xeon)."]}